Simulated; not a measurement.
{"formula": "CsSb4O6Cl", "space_group": "P6/mmm", "property": "relaxed structure and formation energy", "method": {"name": "r²SCAN+rVV10", "program": "dft", "known_error": "On layered crystals in our tests, it missed measured formation enthalpies by 0.08 eV per atom and volumes by 1.9% on average. Its competing phases and elements may have used any of our builds. Put on one zero, their energies agreed within 0.13 meV per atom in nine of ten, but about one magnetic run in fifty ended in another state."}, "notes": ["A learned potential took the relaxation's first steps, and DFT finished it. No distortion of lower symmetry was looked for, except any that an order of spins or orbitals brings, so the crystal may be unstable against one.", "The values with spin–orbit coupling rest on a further run, with no atom moved. All the others leave it out.", "The hull is built from a list of measured and predicted phases of these elements, in the same method. Most of those were relaxed by a learned potential and then loosely by DFT, which in a few left the potential's cell as it was.", "The formation energy is relative to bcc Cs, rhombohedral Sb, O₂ molecules and Cl₂ molecules.", "Our list of phases has no other structure of this formula, so none was compared.", "The gap in r²SCAN+rVV10 is typically 20 to 30% too narrow, by our tests."], "values": {"formation_energy_eV_per_atom": -1.522, "energy_above_hull_meV_per_atom": 76, "cohesive_energy_eV_per_atom": 4.05, "band_gap_eV": 3.26, "gap_is_direct": false, "least_direct_gap_eV": 3.37, "density_g_per_cm3": 4.59, "volume_Å3_per_atom": 22.63, "magnetic_order": "none", "formation_energy_with_spin_orbit_eV_per_atom": -1.512, "band_gap_with_spin_orbit_eV": 3.26, "least_direct_gap_with_spin_orbit_eV": 3.37, "dimensions_of_bonding": 2, "is_polar": false, "nearest_neighbours_Å": {"Sb–O": 1.97, "Cs–O": 3.36, "Sb–Cl": 3.84}, "neighbours": {"Cs": "12 O at 3.36 Å", "Sb": "3 O at 1.97 Å, 3 Sb at 3.31 Å and 3 Cl at 3.84 Å", "O": "2 Sb at 1.97 Å (114° apart) and 2 Cs at 3.36 Å", "Cl": "12 Sb at 3.84 Å"}, "lowest_mixture_of_other_formulas": [{"formula": "Sb2O3", "space_group": "Pccn", "share_of_atoms": 0.833, "formation_energy_eV_per_atom": -1.449, "structure_is_from": "the Materials Project"}, {"formula": "CsCl", "space_group": "Pm-3m", "share_of_atoms": 0.167, "formation_energy_eV_per_atom": -2.341, "structure_is_from": "the Materials Project"}], "energy_above_that_mixture_meV_per_atom": 76}, "structure": {"cell": {"a": 5.733, "c": 9.543}, "sites": [["Cs", "1a", 0, 0, 0], ["Sb", "4h", "1/3", "2/3", 0.2958], ["O", "6i", 0.5, 0, 0.1842], ["Cl", "1b", 0, 0, 0.5]], "relaxed_in": "r²SCAN+rVV10", "before_relaxation": {"source": "a calculated one from the Alexandria database", "space_group": "P6/mmm", "cell": {"a": 5.817, "c": 10.118}, "sites": [["Cs", "1a", 0, 0, 0], ["Sb", "4h", "1/3", "2/3", 0.3025], ["O", "6i", 0.5, 0, 0.1957], ["Cl", "1b", 0, 0, 0.5]]}}, "notes_on_the_results": {"notes": ["Through its 3 O and 3 Cl, Sb shares faces with 4 Sb, edges with 3 Sb, and corners with 18 Sb (Sb–Cl–Sb 97 to 180°). That count leaves out Cs.", "The strongest bonds, judged by their lengths, form layers and single Cl atoms, and the shortest contact between those is Sb–Cl at 3.84 Å.", "The Sb₂O₃ in the mixture lies 4 meV per atom below its usual form, which is in space group Fd-3m (COD 9007609).", "No moments survive from a start with parallel spins.", "The band gap is indirect, from a point near k = (0.14, 0, 0) to K. The least direct gap lies at K. Here k is in the reciprocal axes of the conventional cell."]}, "run_times": {"relaxation_and_ground_state": ["The learned potential PET-MAD, first guess at the structure, which DFT may not use (12 atoms): 13 s on 4 vCPUs (AMD EPYC).", "r²SCAN+rVV10 single point, 2 runs (12 atoms): 9 s (32 k-points) and 16 s (48 k-points, spin-polarised) on 4 vCPUs (Intel Xeon).", "r²SCAN+rVV10 relaxation (12 atoms, 48 k-points, 7 steps): 20 s on 4 vCPUs (Intel Xeon).", "r²SCAN+rVV10 relaxation (12 atoms, 196 k-points, 2 steps): 6 s on 16 vCPUs (Intel Xeon).", "r²SCAN+rVV10 single point with band energies (12 atoms, 48 k-points, bands at 50 k-points): 6 s on 16 vCPUs (Intel Xeon).", "r²SCAN+rVV10 single point with band energies, 2 runs (12 atoms, 48 k-points): 14 s (bands at 15 k-points) and 15 s (bands at 20 k-points) on 4 vCPUs (Intel Xeon).", "r²SCAN+rVV10+SOC single point with band energies (12 atoms, 32 k-points, bands at 11 k-points): 10 s on 16 vCPUs (Intel Xeon).", "Together these used 12 vCPU-minutes."]}}